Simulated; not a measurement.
{"formula": "AgInSeS", "space_group": "Cc", "property": "point defect", "of": {"defect": "Ag vacancy"}, "method": {"name": "r²SCAN+rVV10 supercell at one k-point, searched from several starting structures in PBEsol, corrected for its size, and set against HSE06's band edges", "program": "VASP 6.6.1, with our DFT code for the band edges and the permittivity, and pydefect 0.10.1 for the correction", "known_error": "This sort of defect wasn't checked systematically, but donors' levels deeper than 0.1 eV were 0.4 eV from measured ones on average, and anion vacancies' 0.6 eV; formation energies were 0.5 eV off for Schottky and Frenkel pairs, nearly all in halides, and a like calculation of neutral oxygen vacancies was 0.8 eV off."}, "notes": ["Charges from +1 to −1 were calculated, in a supercell of 48 atoms whose images lie 11.1 Å apart. There, at one mean-value k-point, away from Γ, VASP relaxed six defect structures with PBEsol, and then, with r²SCAN+rVV10, the best at each charge that the defect held. A relaxation stops, often at its first step in the second functional, once it is predicted to gain under 4 meV more in the first or 8 meV in the second, and that gain is counted. One that runs out of steps may have up to 50 meV left. The size correction (after Kumagai and Oba) uses a static permittivity of 10.2 to 11.0 by axis.", "The remaining notes are on the crystal's structure and ground state.", "r²SCAN+rVV10 puts Cu's and Ag's filled d levels too high, so such a compound's gap is typically 0.6 to 1.1 eV too narrow, and can close."], "values": {"host_band_gap_eV": 1.22, "stable_charges": [0, -1], "transition_levels": [{"charges": "0/-1", "above_valence_band_eV": 0.05, "below_conduction_band_eV": 1.17, "kind": "shallow acceptor"}], "formation_energy_with_fermi_level_at_valence_band_top_eV": {"0": 1.11, "-1": 1.17}, "formation_energy_with_fermi_level_in_mid_gap_eV": 0.55, "growth_for_these_energies": {"favours_the_defect": "most", "chemical_potentials_from_elements_at_0_K_eV": {"Ag": -0.16}, "in_equilibrium_with": ["solid AgIn₅S₈ from the Materials Project", "solid AgInSe₂ from the Materials Project", "solid AgSe₂ (structure by analogy)"]}, "opposite_growth": {"chemical_potentials_from_elements_at_0_K_eV": {"Ag": 0.0}, "in_equilibrium_with": ["elemental Ag"], "adds_to_formation_energy_eV": 0.16}}, "structure": {"cell": {"a": 8.453, "b": 8.481, "c": 7.111, "beta": 126.01}, "sites": [["Ag", "4a", 0, 0.1519, 0], ["In", "4a", 0.0113, 0.3753, 0.504], ["Se", "4a", 0.1328, 0.1187, 0.746], ["S", "4a", 0.1329, 0.3884, 0.2602]], "relaxed_in": "r²SCAN+rVV10", "starting_structure": "a calculated one from the Open Quantum Materials Database"}, "ground_state": {"method": "r²SCAN+rVV10", "program": "our DFT code", "energy_above_hull_meV_per_atom": 5, "magnetic_order": "none"}, "notes_on_the_results": {"notes": ["Aligned by the mean electrostatic potential, HSE06's valence-band top lies 0.39 eV below r²SCAN+rVV10's, and its conduction-band bottom 0.23 eV above r²SCAN+rVV10's, whose gap is 0.60 eV with the supercell's settings. Unless it is said below, a deep level stays put while those edges move, so its depth changes by that edge's shift.", "The level (0/−1) is shallow: no deeper state of its hole was found by a search that began in PBEsol, and a hydrogen-like model with a calculated band mass of 0.43 free-electron masses binds it by roughly 0.053 eV.", "At a charge of −1, its 2 nearest S (at first 2.50 to 2.54 Å away) move about 0.15 Å inwards, and its 2 nearest Se (at first 2.64 to 2.70 Å away) move about 0.2 Å inwards.", "These energies put the crystal 5 meV per atom above its competing phases of other formulas, which is within the functional's error, so it is taken as level with them, which narrows the chemical potentials' range or fixes them.", "With the Fermi level less than 0.06 eV below the conduction-band bottom its energy is below zero, so it would form until it had pushed the Fermi level back."]}, "run_times": {"this_property": ["Our DFT code, r²SCAN single point, 2 runs (8 atoms): 11 s (48 k-points) and 23 s (200 k-points) on 4 vCPUs (AMD EPYC).", "Our DFT code, r²SCAN single point with band energies (8 atoms, 120 k-points, bands at 172 k-points): 20 s on 16 vCPUs (AMD EPYC).", "Our DFT code, r²SCAN single point with band energies, 2 runs (8 atoms): 12 s (100 k-points, bands at 4 k-points) and 19 s (120 k-points, bands at 5 k-points) on 4 vCPUs (AMD EPYC).", "Our DFT code, HSE06 single point with band energies (8 atoms, 75 k-points, bands at 1 k-point): 78 s on 16 vCPUs (AMD EPYC).", "Our DFT code, r²SCAN DFPT Γ-point phonons, permittivity and Born charges with their ground state (8 atoms, 200 k-points, further k-points of its own for the field's response): 2.6 min on 16 vCPUs (AMD EPYC).", "pydefect, finite-size charge corrections, 5 runs: 2 to 3 s each on 4 vCPUs (AMD EPYC), summing to 14 s.", "Its runs, timed or not, include those on the perfect crystal, and any on an element, but not those behind its hull of competing phases."]}}